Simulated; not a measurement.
{"formula": "CeNiZn2", "space_group": "Cmcm", "property": "orbital make-up of the electronic states", "method": {"name": "r²SCAN, with Löwdin's projections of the states", "program": "our DFT code", "known_error": "In our tests on 61 crystals, our DFT code and VASP agreed within 0.05 eV on a centre and 1 point on a share nine times in ten, but another choice of orbitals often changes a share by 10 to 60% of itself, and typically moves a centre by 0.1 eV, or by 0.3 for an early metal's d and 0.7 for a metal's p."}, "notes": ["Our DFT code projects the states on free atoms' orbitals, made orthogonal by Löwdin's method, and our own script averages over energy, so counts and shares are approximate.", "A shell's centre is the mean energy of the middle 80% of its filled states, over all its element's atoms, and its marks are the means around their 10% and 90% points. Its count includes its share of the bonds, so a formally empty shell has one too.", "In our tests against measurement (in arXiv:1505.05245 and arXiv:2007.11150), r²SCAN put the d states of Zn and Cd 1.6 to 3.2 eV too high.", "Energies are from the Fermi level, and states are counted down to −12 eV, or −17 for Ce 5d and Zn 3d. A shell may have gaps between its marks, so its centre is a mean and needn't be a level. Weight in a distant band can pull a mark far out, and the centre too.", "Densities of states are of both spins, and are converged to about 5%, except beside narrow peaks and in dips. Those at the Fermi level are averaged over about 0.1 eV, so beside a steep edge they take in its tail.", "The rest of the states lies in shells that aren't named, such as most elements' outer s, or in no orbital, as between the atoms. Most metals' empty p shells aren't projected on, so their neighbours' counts and shares take in part of that weight.", "The d shell of Ce is wide enough to take in part of the neighbours' states, so its weight in the filled states and at the Fermi level can be too high.", "These states are calculated without spin–orbit coupling, which would split Ce 4f.", "The remaining notes are on the crystal's structure and ground state.", "r²SCAN leaves the 4f electron of trivalent Ce at the Fermi level, which can make an insulator a metal. A partly filled 4f shell has several states in r²SCAN, and a calculation can end in one that is up to 0.1 eV per atom above the lowest.", "r²SCAN can give a metal moments that are too large, or that the real one lacks, and can choose the wrong order."], "caution": "The crystal's structure or ground state is in some doubt; see the notes after the results.", "values": {"filled_shells": {"Ce 5d": {"electrons_per_atom": 3.1, "centre_eV": -2.6, "lower_mark_eV": -5.9, "upper_mark_eV": -0.5}, "Ce 4f": {"electrons_per_atom": 1.2, "centre_eV": -0.64, "lower_mark_eV": -2.5, "upper_mark_eV": 0.0}, "Ni 3d": {"electrons_per_atom": 8.9, "centre_eV": -2.21, "lower_mark_eV": -3.1, "upper_mark_eV": -1.3}, "Zn 3d": {"electrons_per_atom": 9.9, "centre_eV": -7.33, "lower_mark_eV": -7.6, "upper_mark_eV": -7.0}}, "states_at_the_fermi_level_per_eV_per_atom": 0.87, "mean_states_per_eV_per_atom_in_ranges_from_the_fermi_level": {"−1.5 to 0 eV": 0.69, "−0.3 to 0 eV": 0.81, "0 to 0.3 eV": 0.68, "0 to 1.5 eV": 2.23}, "shares_at_the_fermi_level_percent": {"Ce 4f": 67, "Ce 5d": 15, "Ni 3d": 7, "the rest": 10}, "states_at_the_fermi_level_per_eV_per_atom_of_its_element": {"Ce 5d": 0.52, "Ce 4f": 2.34, "Ni 3d": 0.24, "Zn 3d": 0.008}}, "structure": {"cell": {"a": 4.122, "b": 9.196, "c": 7.324}, "sites": [["Ce", "4c", 0, 0.0591, 0.25], ["Ni", "4c", 0, 0.7928, 0.25], ["Zn", "8f", 0, 0.3466, 0.0516]], "relaxed_in": "r²SCAN", "starting_structure": "a calculated one from the Alexandria database"}, "ground_state": {"method": "r²SCAN", "program": "our DFT code", "energy_above_hull_meV_per_atom": 0, "magnetic_order": "antiferromagnetic"}, "notes_on_the_results": {"notes": ["Within 1.5 eV of the Fermi level the density of states, per eV and atom and averaged over about 0.1 eV, is highest (4.88) at +1.25 eV. It stays above half of that from +0.98 to +1.43 eV. Within 1.5 eV of the Fermi level it is lowest (0.55) at −0.65 eV.", "The remaining notes are on the crystal's structure and ground state.", "In its magnetic order, a distortion strains the crystal by up to 0.5% and shifts atoms by up to 0.02 Å, which is averaged out in the structure that is given."]}, "run_times": {"this_property": ["Our DFT code, r²SCAN single point with density of states (16 atoms, 240 k-points, 1,260-point k-mesh for the density of states, spin-polarised): 7.9 min on 16 vCPUs (Intel Xeon)."]}}